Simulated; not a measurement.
{"formula": "TlNiPuS3", "space_group": "Cmcm", "property": "electric field gradients and quadrupole couplings", "method": {"name": "r²SCAN", "program": "our DFT code", "known_error": "In our tests on 74 crystals, none a known magnet or with a U, 83 quadrupole couplings lay typically 10% from the measured ones, but small ones can be far off, and in four salts with nearly degenerate d orbitals Fe's Mössbauer splittings were mostly 1.6 to 3 times too large."}, "notes": ["The gradients are for atoms at rest. Vzz is the tensor's principal value of largest size. A coupling is the size of eQVzz/h, for the isotope's tabulated quadrupole moment Q (Stone, IAEA, INDC(NDS)-0833, 2021). A site's number counts its element's sites in the structure's order.", "Spin–orbit coupling is left out, which can move the gradients at and beside Tl and Pu. In our tests it moved some heavy elements' by next to nothing, and Bi's in Bi₂Se₃ by over half.", "The gradient at Ni is less sure than the known error says. In our repeats of gradients over 0.3 × 10²¹ V/m² that passed our other checks, our DFT code's and VASP's sizes differed by over a quarter at 17 of 48 sites of Ni and 12 of 44 of Ir, against 4% of all others.", "We haven't compared a gradient at Tl with measurement, so the known error doesn't cover it.", "The gradients are those of the magnetic state, whose order, uneven filling of the orbitals or slight distortion can give a site a gradient or an asymmetry that the structure's symmetry forbids. Where it makes a site's atoms differ, the largest is given. An NQR line leaves out the hyperfine field of that order, which would split it.", "The remaining notes are on the crystal's structure and ground state.", "A partly filled 5f shell has several states in r²SCAN, and a calculation can end in one that is up to 0.1 eV per atom above the lowest, with another gap and another ranking of the magnetic orders.", "r²SCAN puts the filled 5f levels of plutonium too high and the empty ones too low, which can close a gap, and then makes its magnetic order unreliable.", "The ground state's two gaps alone don't show whether spin–orbit coupling has inverted the bands.", "Without a U, r²SCAN can turn an insulating sulfide or selenide with moments into a metal, as r²SCAN did GaV₄S₈ in our tests, though most such metals had no gap in HSE06 either.", "r²SCAN can give a metal moments that are too large, or that the real one lacks, and can choose the wrong order."], "caution": "Some of these results are doubtful; see the notes after them.", "values": {"sites": {"Tl": {"Vzz_1e21_V_per_m2": 1.84, "asymmetry": 0.75}, "Ni": {"Vzz_1e21_V_per_m2": -10.3, "asymmetry": 0.31, "isotope": "61Ni", "quadrupole_coupling_size_MHz": 40.2, "highest_NQR_line_MHz": 20.4}, "Pu": {"Vzz_1e21_V_per_m2": null}, "S1": {"Vzz_1e21_V_per_m2": -5.39, "asymmetry": 0.48, "Vzz_axis": "along c", "isotope": "33S", "quadrupole_coupling_size_MHz": 9.05, "highest_NQR_line_MHz": 4.7}, "S2": {"Vzz_1e21_V_per_m2": 5.03, "asymmetry": 0.34, "Vzz_axis": "towards a neighbouring Ni", "isotope": "33S", "quadrupole_coupling_size_MHz": 8.44, "highest_NQR_line_MHz": 4.3}}}, "structure": {"cell": {"a": 3.942, "b": 13.886, "c": 10.379}, "sites": [["Tl", "4c", 0, 0.2546, 0.25], ["Ni", "4c", 0, 0.537, 0.25], ["Pu", "4a", 0, 0, 0], ["S", "4c", 0, 0.9491, 0.25], ["S", "8f", 0, 0.3759, 0.5664]], "relaxed_in": "r²SCAN", "starting_structure": "a calculated one from the Alexandria database"}, "ground_state": {"method": "r²SCAN", "program": "our DFT code", "energy_above_hull_meV_per_atom": 19, "magnetic_order": "ferrimagnetic"}, "notes_on_the_results": {"notes": ["In 10²¹ V/m², Vzz comes out as −6.8 (asymmetry 0.35) at Pu. That isn't given as a value, since the f shell may be partly filled, and this calculation can't be relied on for which of its orbitals are filled.", "By Löwdin's projections, S1's p orbital along the axis of Vzz holds 1.55 electrons, and the two across it 1.52 each on average; S2's p orbital along the axis of Vzz holds 1.48 electrons, and the two across it 1.54 each on average. These counts move charge from anions to cations, so they compare only between sites with like neighbours, and to about 0.03 electron. In our tests an imbalance of under 0.2 electron followed the gradient poorly.", "At Tl and Ni, a coarser mesh of k-points may change the gradient by up to a quarter, or by 0.04 × 10²¹ V/m² where it is small.", "The remaining notes are on the crystal's structure and ground state.", "The ground state's moments on plutonium are the spins alone, without the orbital moments that spin–orbit coupling brings. The real moments on plutonium, and their order, may be quite different, or they may vanish."]}, "run_times": {"this_property": ["Our DFT code, r²SCAN single point with electric field gradients, 2 runs (12 atoms, spin-polarised): 2.1 min (320 k-points) and 2.8 min (648 k-points) on 16 vCPUs (Intel Xeon).", "Our DFT code, r²SCAN single point (12 atoms, 320 k-points, spin-polarised): 2.1 min on 16 vCPUs (Intel Xeon).", "Together these used 1.9 vCPU-hours."]}}